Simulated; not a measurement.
{"formula": "RaMnCl5", "space_group": "Cc", "property": "Bader charges", "method": {"name": "r²SCAN+U+rVV10 (U = 1.7 eV on Mn), with Bader's analysis of the density", "program": "our DFT code", "known_error": "In our tests on over 100 crystals, our DFT code's and VASP's mean charges of an element differed by 0.01 e in the median, and by about 0.3 e at most, in perchlorates, where our DFT code's match a calculation with all the electrons."}, "notes": ["Sites are numbered by element in the order of the structure's list, and are given only where an element's atoms differ by 0.05 e or more.", "A Bader charge is not an oxidation state: in a salt it's usually smaller, and in an alloy it also counts how the atoms share the space.", "Our own script averages the atoms' charges, and gives any maximum of the density on a bond between two like atoms of a non-metal or metalloid to those atoms.", "The values leave out spin–orbit coupling.", "The remaining notes are on the crystal's structure and ground state.", "Nearly all the compounds of Ra from which the hull is built are copies of like elements' compounds, so a missing competing phase is likelier than usual.", "In our tests on five chlorides and bromides, the gap in r²SCAN with a U was up to 1.5 eV too narrow.", "r²SCAN+U+rVV10 can choose the wrong magnetic order, or give one to a crystal that really has none."], "structure": {"cell": {"a": 10.996, "b": 6.549, "c": 11.222, "beta": 117.66}, "sites": [["Ra", "4a", 0, 0.0226, 0], ["Mn", "4a", -0.0007, 0.4976, 0.2621], ["Cl", "4a", 0.1319, 0.2105, 0.3047], ["Cl", "4a", 0.1883, 0.3008, 0.8541], ["Cl", "4a", 0.3126, 0.1992, 0.639], ["Cl", "4a", 0.3689, 0.2888, 0.1927], ["Cl", "4a", 0.4952, 0.0249, 0.9869]], "relaxed_in": "r²SCAN+U+rVV10 (U = 1.7 eV on Mn)", "starting_structure": "a guess, made by putting other elements into another crystal's structure, with its cell estimated from like compounds, by learned potentials and a fit to DFT's volumes"}, "values": {"mean_charges_e": {"Ra": 1.69, "Mn": 1.58, "Cl": -0.66}, "charges_of_unlike_sites_e": {"Cl1": -0.64, "Cl2": -0.62, "Cl3": -0.62, "Cl4": -0.64, "Cl5": -0.76}, "mean_basin_volumes_Å3": {"Ra": 30.4, "Mn": 9.9, "Cl": 27.7}}, "ground_state": {"method": "r²SCAN+U+rVV10", "program": "our DFT code", "energy_above_hull_meV_per_atom": 0, "magnetic_order": "antiferromagnetic"}, "run_times": {"this_property": ["Our DFT code, r²SCAN+U+rVV10 single point with Bader charges (28 atoms, 60 k-points, spin-polarised): 2.4 min on 16 vCPUs (Intel Xeon)."]}}